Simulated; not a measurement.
{"formula": "SrLa4Co2", "space_group": "P-1", "property": "altermagnetism and spin splitting", "method": {"name": "r²SCAN", "program": "dft", "known_error": "Its classing of a given order agreed with a second analysis for all 137 antiferromagnets in our tests, so it is as sure as the calculated order and structure."}, "notes": ["These values belong to the calculated collinear order, which may well not be the real one, and another order would have others.", "In the calculated order, spins are opposed in half of the Co–Co pairs at 2.90 Å and in all at 4.06 Å. The real crystal's pattern can be another.", "The remaining notes are on the crystal's structure and ground state.", "r²SCAN puts the magnetic metals Cr, Fe and Co too low in energy beside many of their compounds, so one that has been made can seem unstable, most of all where that element is among its competing phases."], "caution": "The crystal's structure or ground state is in some doubt; see the notes after the results.", "structure": {"cell": {"a": 4.064, "b": 5.891, "c": 10.314, "alpha": 79.35, "beta": 82.82, "gamma": 86.96}, "sites": [["Sr", "1a", 0, 0, 0], ["La", "2i", 0.1614, 0.1325, 0.6128], ["La", "2i", 0.4132, 0.4388, 0.2719], ["Co", "2i", 0.2259, 0.6458, 0.544]], "relaxed_in": "r²SCAN", "starting_structure": "a calculated one from the Alexandria database"}, "values": {"is_altermagnet": false, "largest_spin_moment_within_a_sphere_μB": 0.44}, "ground_state": {"method": "r²SCAN", "program": "dft", "energy_above_hull_meV_per_atom": 102, "magnetic_order": "antiferromagnetic"}, "notes_on_the_results": {"notes": ["It isn't an altermagnet, since a translation takes one spin's atoms to the other's, which makes the two spins' bands the same at every k-point. None of the orders that were searched is one.", "The remaining notes are on the crystal's structure and ground state.", "The crystal's relaxation began in space group C2/m with 7 atoms in the primitive cell, and didn't keep that symmetry.", "DFT often gives a metal weak moments that the real one lacks, so this one's may not be real.", "Against the structure on which the magnetic orders were first compared, the lowest one's relaxation strains the crystal by up to 18.5% and shifts atoms by up to 0.91 Å."]}}